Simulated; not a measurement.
{"property": "charge levels of a point defect", "host": "zircon, ZrSiO₄", "formula": "ZrSiO4", "space_group": "I4_1/amd", "defect": "Y on a site of Zr", "symbol": "Y_Zr", "method": "The defects' values and the gaps are calculated by DFT, and not measured. The main ones are the hybrid HSE06's, with PBE0's and r²SCAN's beside them where those were obtained. The program is the DFT code, a plane-wave PAW code, at 420 eV, with one mean-value k-point in each supercell. In every functional the cell is held at r²SCAN's lattice, and the host's sites and the distances between them are r²SCAN's. At each charge r²SCAN relaxed many starts in the small cell (sites, bonds made or broken, spins and random moves), and the best of those in the main cell. HSE06 then relaxed the best few at the charges that might be stable, with further starts where a carrier might settle on one atom. PBE0, whose gap is wider, relaxed HSE06's lowest states again. Charged cells have Kumagai and Oba's correction (Phys. Rev. B 89, 195205), by our own code, with the static permittivity. Band edges are the perfect crystal's in the same functional, a hybrid's from a coarse mesh plus r²SCAN's change to a fine one, and they aren't shifted to the measured gap. As a check of the size, r²SCAN's lowest structures were relaxed again in the large cell. There is no spin–orbit coupling, dispersion term or vibrational energy. Each run's spin is collinear and fixed. Open shells with no net spin were tried only on dangling bonds in a covalent crystal, or where some moments had turned over by themselves. Holes on separate anions were mostly tried only with parallel spins, so their net spin is undecided.", "known_error": "Against 60 measured levels of pairs, most of them in Si and none a deep one in an oxide, this method's HSE06 missed by 0.09 eV on average and by at most 0.42, so close levels or spins may be in the wrong order, and 14 of the 60 came out metastable or at or beyond a band's edge. Against 18 measured binding energies HSE06 missed by 0.21 eV on average and by at most 0.74, nearly always binding too strongly. Other functionals' values weren't checked against measurements. Levels in wide-gap oxides and nitrides are probably less sure, since they move with the share of exact exchange. The large cell moved about 95% of r²SCAN's levels and bindings by 0.09 eV or less, though it tends to move a layered host's further. Searching 61 defects again, with three times the random moves, found a lower state in HSE06 for 5 of them, by 0.2 to 0.5 eV, and at 7 of 183 stable charges.", "definitions": "Each charge has the lowest sites, shape and spin that were found for it, so a level may join states on unlike sites. Levels are thermodynamic. Stable charges, structures and unlabelled values are HSE06's. A level at or just beyond an edge is of a localised state, and may lie inside the real gap, above all where HSE06's is too narrow. Another functional's values are for the same charges, from its own valence band, and may lie outside its own gap. They're left out where no such state was obtained in it, or its lowest isn't counted. A state isn't counted if a carrier has over 30% of its weight spread on the far half of the atoms, so shallow, hydrogen-like levels are missing, and such a donor or acceptor shows as charged across the gap. Nor is one in which the host breaks down at an extreme charge, by joining its anions with more holes than the parts bring or by further atoms leaving their sites, though most that have a milder charge's shape do count, as do most pairs with v_O at +2. Such states weren't searched in full. A state's energy is its cell's less the perfect cell's, with its electrons exchanged at the valence band's top and no reservoir for its atoms. Its nearest atoms are in Å from its middle. An atom's moment is the spin in its share of the cell, which can be a neighbour's dangling bond's. A small v is a vacancy.", "notes_with_values_in_HSE06_unless_they_name_another_method": ["Some of these results are doubtful; see the notes after them."], "band_gap_eV": {"HSE06": 6.45, "PBE0": 7.23, "r2SCAN": 5.24}, "stable_charges_in_HSE06": [1, 0, -1], "charge_transition_levels": [{"transition": "(+1/0)", "above_valence_band_eV": {"HSE06": 0.04, "PBE0": 0.41}, "below_conduction_band_in_HSE06_eV": 6.41}, {"transition": "(0/-1)", "above_valence_band_eV": {"HSE06": 0.29, "PBE0": 0.66}, "below_conduction_band_in_HSE06_eV": 6.17}], "states": [{"method": "HSE06", "charge": 2, "stable_for_fermi_levels_eV": null, "net_spin_μB": 3, "structure": "One Y lies on an 8-fold site of Zr, with 8 O at 2.20 to 2.62 Å. Its largest moments, in μB, are 0.78 on O, 0.53 on O, 0.53 on O, 0.38 on O and 0.35 on O.", "energy_eV": {"HSE06": 338.338}, "of_which_Kumagai_Oba_correction_eV": 0.415}, {"method": "HSE06", "charge": 1, "stable_for_fermi_levels_eV": [0.0, 0.04], "net_spin_μB": 2, "structure": "One Y lies on an 8-fold site of Zr, with 8 O at 2.20 to 2.61 Å. Its largest moments, in μB, are 0.58 on O, 0.56 on O, 0.33 on O and 0.29 on O.", "energy_eV": {"HSE06": 338.242}, "of_which_Kumagai_Oba_correction_eV": 0.118, "nearest_atoms": ["Y 0.00 0.00 0.00", "O -0.02 -2.17 0.35", "O -2.18 0.07 -0.48", "O -0.03 2.22 0.30", "O 1.21 0.02 1.99", "O 0.00 -1.15 -2.03", "O -1.29 0.03 1.95", "O 2.31 0.04 -0.41", "O 0.11 1.36 -2.23", "O 4.74 -0.17 -0.80", "O 1.13 3.22 -3.44", "O 6.50 -1.13 -1.97"]}, {"method": "HSE06", "charge": 0, "stable_for_fermi_levels_eV": [0.04, 0.29], "net_spin_μB": 1, "structure": "One Y lies on an 8-fold site of Zr, with 8 O at 2.23 to 2.39 Å. Its largest moments, in μB, are 0.56 on O and 0.33 on O.", "energy_eV": {"HSE06": 338.28}, "of_which_Kumagai_Oba_correction_eV": 0, "nearest_atoms": ["Y 0.00 0.00 0.00", "O 0.00 2.19 0.41", "O 0.00 -2.19 0.41", "O -2.20 0.00 -0.39", "O 0.02 1.25 -2.00", "O 0.03 -1.25 -2.00", "O 2.35 0.01 -0.34", "O 1.23 0.00 2.04", "O -1.28 0.01 2.02", "O 4.76 -0.20 -0.74", "O 6.53 -1.17 -1.90"]}, {"method": "HSE06", "charge": -1, "stable_for_fermi_levels_eV": [0.29, 6.45], "net_spin_μB": 0, "structure": "One Y lies on an 8-fold site of Zr, with 8 O at 2.24 to 2.38 Å.", "energy_eV": {"HSE06": 338.566}, "of_which_Kumagai_Oba_correction_eV": 0.133, "nearest_atoms": ["Y 0.00 0.00 0.00", "O 2.20 0.00 -0.39", "O 0.00 -2.20 0.39", "O 0.00 2.20 0.39", "O -2.20 0.00 -0.39", "O 0.00 1.26 -2.01", "O 0.00 -1.26 -2.01", "O 1.26 0.00 2.02", "O -1.26 0.00 2.02"]}], "search": {"charges_tried": [-3, -2, -1, 0, 1, 2], "r2SCAN_relaxations_in_the_small_cell": 339, "r2SCAN_relaxations_in_the_main_cell": 15, "HSE06_relaxations": 14}, "host_crystal": {"lattice": "relaxed in r²SCAN", "primitive_cell_Å": ["3.3118 3.3118 2.9941", "-3.3118 -3.3118 2.9941", "3.3118 -3.3118 -2.9941"], "atoms_Å": ["Zr 0.0000 -1.6559 0.7485", "Zr 3.3118 -1.6559 2.2456", "Si 3.3118 -1.6559 -0.7485", "Si 0.0000 -1.6559 3.7426", "O 3.3118 -2.8747 -1.8211", "O 0.0000 -0.4371 4.8152", "O 1.2188 -1.6559 2.6700", "O 2.0930 -1.6559 0.3241", "O 0.0000 -3.7489 1.1729", "O 3.3118 0.4371 1.8211", "O -1.2188 -1.6559 2.6700", "O 4.5306 -1.6559 0.3241"], "static_permittivity_in_r2SCAN_xx_yy_zz": [12.6, 12.6, 11.9], "supercells": {"small": {"atoms": 96, "nearest_image_Å": 11.1}, "main": {"atoms": 180, "nearest_image_Å": 13.8, "matrix": [[-3, -2, -2], [2, 0, -1], [0, -1, 2]], "k_point": [0.23, -0.23, -0.25]}, "large": {"atoms": 360, "nearest_image_Å": 16}}}, "notes_on_the_results": {"notes_with_values_in_HSE06_unless_they_name_another_method": ["In HSE06 the host traps an electron by itself, 0.09 eV from the band's edge, so a further one that a defect holds no more than 0.05 eV deeper isn't counted."]}, "run_times": ["search of many r²SCAN relaxations, four at a time, in the small cell, 6 runs (96 atoms): 970 to 2,586 s each on 16 vCPUs (AMD EPYC).", "r²SCAN relaxation, in the main cell, 16 runs: 53 to 270 s each on 8 vCPUs (AMD EPYC).", "HSE06 band edges, in the primitive cell (12 atoms): 13 s on 32 vCPUs (AMD EPYC).", "r²SCAN band edges, in the primitive cell, 2 runs (12 atoms): 6 to 14 s each on 32 vCPUs (AMD EPYC).", "HSE06 relaxation, in the main cell, 15 runs: 6 to 57 s each on one H100.", "r²SCAN relaxation, in the large cell, 2 runs: 5 to 6 s each on one H100.", "PBE0 relaxation, in the main cell, 5 runs: 6 to 17 s each on one H100.", "PBE0 band edges, in the primitive cell (12 atoms): 22 s on 32 vCPUs (AMD EPYC)."]}